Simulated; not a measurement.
{"formula": "CaSnP", "space_group": "P4/nmm", "property": "surface energy and work function", "of": {"face": "(1 1 0)", "termination": "CaSnP, with CaSnP at 2.94 Å beneath it as cut"}, "method": {"name": "r²SCAN+rVV10 on a slab", "program": "dft", "known_error": "In our r²SCAN tests, work functions were 0.2 eV too low on average and up to 0.7 (37 faces of 16 crystals), and five elements' mean surface energies within 21% of measurement; compounds' are untested."}, "notes": ["The surface stress is rough: in our test on one face of a metal, it went from 0.8 to 1.9 N/m with the mesh and the thickness.", "The cut breaks 7.7 Ca–P (2.94 Å) and 3.9 Sn–Sn (3.07 Å) bonds per nm², for the two new faces together.", "The slab is bare and stoichiometric. A learned potential (PET-OMat) chose its cut and starting positions, from which r²SCAN+rVV10 relaxed it. A reconstruction may have been missed, and no other thickness was tried.", "The values leave out spin–orbit coupling."], "structure": {"origin_choice": 2, "cell": {"a": 4.162, "c": 8.775}, "sites": [["Ca", "2c", 0.25, 0.25, 0.1587], ["Sn", "2c", 0.25, 0.25, 0.5504], ["P", "2c", 0.25, 0.25, 0.8306]], "relaxed_in": "r²SCAN+rVV10", "starting_structure": "a calculated one, made by putting other elements into a structure from the Materials Project or the Crystallography Open Database and relaxing it with the learned potential PET-OMat", "slab": {"atoms": 30, "thickness_A": 14.7, "surface_cell": {"a": 5.89, "b": 8.77, "gamma": 90.0}}}, "values": {"surface_energy_J_per_m2": 0.6, "work_function_eV": 3.87, "tensile_surface_stress_averaged_over_directions_N_per_m": 0.8, "outer_atoms_move_out_from_slab_middle_A": {"Ca": -0.11, "Sn": 0.03, "P": 0.03}}, "ground_state": {"method": "r²SCAN+rVV10", "program": "dft", "energy_above_hull_meV_per_atom": 0, "magnetic_order": "none"}, "run_times": {"this_property": ["The learned potential PET-OMat, first guess at the structure, which DFT may not use (6 atoms): 11 s on 4 vCPUs (AMD EPYC).", "The learned potential PET-OMat, screening and relaxations of candidate slabs, 3 runs (at most 112 atoms): from 37 s (1 face) to 3.4 min (14 faces) on 16 vCPUs, summing to 4.7 min.", "r²SCAN+rVV10 relaxation in a fixed cell, 4 runs (cell with vacuum, 5 steps): from 14 s (12 atoms, 81 k-points) to 2.9 min (30 atoms, 35 k-points) on 16 vCPUs (Intel Xeon), summing to 5.3 min.", "r²SCAN+rVV10 single point, 7 runs: from 6 s (6 atoms, 1,456 k-points) to 1.9 min (48 atoms, 49 k-points, cell with vacuum) on 16 vCPUs, summing to 4.9 min.", "r²SCAN+rVV10 single point (6 atoms, 1,352 k-points): 27 s on 4 vCPUs (Intel Xeon).", "Together these used 4.0 vCPU-hours.", "These runs were for 4 cuts of its faces together."]}}